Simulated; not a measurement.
{"formula": "YMgAuGa", "space_group": "F-43m", "property": "plasma frequency and Fermi velocity", "method": {"name": "r²SCAN", "program": "The DFT code and BoltzTraP2 26.3.1", "known_error": "In our tests on 28 metals, its plasma frequencies missed the measured ones by 13% in the median and were mostly too high, most of all in the magnets Fe and FeSn, at 1.7 and 2.6 times the measured."}, "notes": ["BoltzTraP2 interpolated the bands from 220 irreducible k-points. The sums over the Fermi surface are at 300 K, without spin–orbit coupling. The plasma frequency is Drude's, unscreened. All electrons are taken to have one mean free path λ, which isn't calculated. Correlations that make electrons heavier are left out."], "structure": {"cell": {"a": 6.879}, "sites": [["Y", "4a", 0, 0, 0], ["Mg", "4b", 0.5, 0.5, 0.5], ["Au", "4c", 0.25, 0.25, 0.25], ["Ga", "4d", 0.75, 0.75, 0.75]], "relaxed_in": "r²SCAN", "starting_structure": "a calculated one from the Alexandria database"}, "values": {"plasma_frequency_eV": 5.94, "rms_fermi_velocity_1e5_m_per_s": 10.0, "resistivity_times_mean_free_path_1e-16_ohm_m2": 14.0}, "ground_state": {"method": "r²SCAN", "program": "dft", "energy_above_hull_meV_per_atom": 71, "magnetic_order": "none"}, "notes_on_the_results": {"notes": ["On their own k-mesh, these sums have 0.27 states per eV and atom at the Fermi level."]}, "run_times": {"this_property": ["r²SCAN single point with band energies, 5 runs (4 atoms, 8×8×8 k-mesh): from 8 s (bands at 45 k-points) to 25 s (bands at 320 k-points) on 4 vCPUs (Intel Xeon), summing to 80 s.", "BoltzTraP2, band interpolation and Boltzmann transport, 3 runs (4 atoms): from 6 s (3 bands, 45 irreducible k-points) to 7 s (2 bands, 220 irreducible k-points) on 4 vCPUs (AMD EPYC), summing to 20 s.", "Together these used 6.7 vCPU-minutes."]}}